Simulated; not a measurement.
{"formula": "IrAu2Sn4", "space_group": "C2/m", "property": "Bader charges", "method": {"name": "r²SCAN, with Bader's analysis of the density", "program": "our DFT code", "known_error": "In our tests on over 100 crystals, our DFT code's and VASP's mean charges of an element differed by 0.01 e in the median, and by about 0.3 e at most, in perchlorates, where our DFT code's match a calculation with all the electrons."}, "notes": ["Sites are numbered by element in the order of the structure's list, and are given only where an element's atoms differ by 0.05 e or more.", "A Bader charge is not an oxidation state: in a salt it's usually smaller, and in an alloy it also counts how the atoms share the space.", "Our own script averages the atoms' charges, and gives any maximum of the density on a bond between two like atoms of a non-metal or metalloid to those atoms.", "Electrons between the atoms, as in an electride, count as an atom's unless the density has a maximum there.", "The values leave out spin–orbit coupling."], "structure": {"cell": {"a": 13.004, "b": 4.148, "c": 6.806, "beta": 119.98}, "sites": [["Ir", "2a", 0, 0, 0], ["Au", "4i", 0.2587, 0, 0.2716], ["Sn", "4i", 0.1019, 0, 0.4539], ["Sn", "4i", 0.3813, 0, 0.0383]], "relaxed_in": "r²SCAN", "starting_structure": "a calculated one from the Alexandria database"}, "values": {"mean_charges_e": {"Ir": -1.08, "Au": -0.81, "Sn": 0.67}, "charges_of_unlike_sites_e": {"Sn1": 0.57, "Sn2": 0.78}, "mean_basin_volumes_Å3": {"Ir": 22.5, "Au": 24.8, "Sn": 21.7}}, "ground_state": {"method": "r²SCAN", "program": "our DFT code", "energy_above_hull_meV_per_atom": 31, "magnetic_order": "none"}, "run_times": {"this_property": ["Our DFT code, r²SCAN single point with Bader charges (7 atoms, 640 k-points): 13 s on 16 vCPUs (AMD EPYC)."]}}